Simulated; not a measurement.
{"formula": "Ca2MoO5", "space_group": "C2", "property": "shifts of the vibrations at Γ with pressure", "method": {"name": "harmonic modes at Γ, from force constants by perturbation theory in r²SCAN, in cells with 2% less and more volume, with the shape and atoms relaxed", "program": "The DFT code, with our own scripts for the modes and their slopes", "known_error": "In our tests on 14 insulators without moments, half of 62 measured slopes, all under 10 cm⁻¹ per GPa, were met within 0.4, and nine in ten within 1.1."}, "notes": ["A Grüneisen parameter is −d ln ν/d ln V, and a slope is that times the frequency over the bulk modulus, both at zero pressure and 0 K.", "In our tests, two codes' Grüneisen parameters differed by up to 0.15 for lines above 170 cm⁻¹, and mostly by up to 0.4 for those from 90 to 150, and none under 90 was compared. For a line near 90 cm⁻¹ that pressure softens fast, they were −5.9 and −4.4.", "Polar modes are taken at their transverse frequencies.", "The cell's angles change too, so the axes' changes needn't add up to the volume's.", "The remaining notes are on the crystal's structure and ground state.", "In a wide-gap oxide of Ti, V, Nb, Ta, Mo or W, the gap in r²SCAN is typically 0 to 15% below the measured edge of absorption, by our tests."], "structure": {"cell": {"a": 10.414, "b": 4.339, "c": 6.45, "beta": 124.41}, "sites": [["Ca", "4c", 0.1963, 0, 0.7431], ["Mo", "2a", 0, 0.0648, 0], ["O", "2a", 0, 0.4727, 0], ["O", "4c", 0.0454, 0.9758, 0.318], ["O", "4c", 0.2134, 0.9985, 0.1276]], "relaxed_in": "r²SCAN", "starting_structure": "a calculated one from the Alexandria database"}, "values": {"highest_mode_slope_cm-1_per_GPa": 0.8, "highest_mode_gruneisen_parameter": 0.08, "least_gruneisen_parameter_of_modes_from_50_cm-1": -0.3, "modes": [{"frequency_cm-1": 164, "symmetry": "A", "allowed_in": "Raman and infrared", "gruneisen_parameter": -0.3, "slope_cm-1_per_GPa": -0.6, "kinetic_energy_and_motion": "O 44%, Ca 43%"}, {"frequency_cm-1": 185, "symmetry": "B", "allowed_in": "Raman and infrared", "gruneisen_parameter": 1.37, "slope_cm-1_per_GPa": 3.3, "kinetic_energy_and_motion": "O 48%, Ca 47%"}, {"frequency_cm-1": 194, "symmetry": "B", "allowed_in": "Raman and infrared", "gruneisen_parameter": 1.05, "slope_cm-1_per_GPa": 2.6, "kinetic_energy_and_motion": "Ca 58%, O 37%"}, {"frequency_cm-1": 216, "symmetry": "A", "allowed_in": "Raman and infrared", "gruneisen_parameter": 0.81, "slope_cm-1_per_GPa": 2.2, "kinetic_energy_and_motion": "Ca 77%, O 23%"}, {"frequency_cm-1": 219, "symmetry": "B", "allowed_in": "Raman and infrared", "gruneisen_parameter": 1.78, "slope_cm-1_per_GPa": 5.0, "kinetic_energy_and_motion": "O 49%, Ca 41%"}, {"frequency_cm-1": 249, "symmetry": "A", "allowed_in": "Raman and infrared", "gruneisen_parameter": 1.02, "slope_cm-1_per_GPa": 3.3, "kinetic_energy_and_motion": "O 65%, Ca 32%"}, {"frequency_cm-1": 254, "symmetry": "B", "allowed_in": "Raman and infrared", "gruneisen_parameter": 1.25, "slope_cm-1_per_GPa": 4.1, "kinetic_energy_and_motion": "Ca 46%, O 45%"}, {"frequency_cm-1": 272, "symmetry": "A", "allowed_in": "Raman and infrared", "gruneisen_parameter": 0.95, "slope_cm-1_per_GPa": 3.4, "kinetic_energy_and_motion": "O 48%, Ca 37%, Mo 15%"}, {"frequency_cm-1": 295, "symmetry": "A", "allowed_in": "Raman and infrared", "gruneisen_parameter": 2.05, "slope_cm-1_per_GPa": 7.8, "kinetic_energy_and_motion": "Ca 67%, O 24%"}, {"frequency_cm-1": 313, "symmetry": "B", "allowed_in": "Raman and infrared", "gruneisen_parameter": -0.1, "slope_cm-1_per_GPa": -0.4, "kinetic_energy_and_motion": "O 97%; bends MoO₅ groups"}, {"frequency_cm-1": 326, "symmetry": "B", "allowed_in": "Raman and infrared", "gruneisen_parameter": 1.41, "slope_cm-1_per_GPa": 5.9, "kinetic_energy_and_motion": "O 67%, Ca 29%"}, {"frequency_cm-1": 381, "symmetry": "B", "allowed_in": "Raman and infrared", "gruneisen_parameter": 0.7, "slope_cm-1_per_GPa": 3.5, "kinetic_energy_and_motion": "O 62%, Mo 31%; bends MoO₅ groups"}, {"frequency_cm-1": 390, "symmetry": "B", "allowed_in": "Raman and infrared", "gruneisen_parameter": 0.34, "slope_cm-1_per_GPa": 1.7, "kinetic_energy_and_motion": "O 70%, Mo 29%; bends MoO₅ groups"}, {"frequency_cm-1": 405, "symmetry": "A", "allowed_in": "Raman and infrared", "gruneisen_parameter": 1.72, "slope_cm-1_per_GPa": 9.0, "kinetic_energy_and_motion": "O 78%; bends MoO₅ groups"}, {"frequency_cm-1": 425, "symmetry": "B", "allowed_in": "Raman and infrared", "gruneisen_parameter": 2.06, "slope_cm-1_per_GPa": 11.3, "kinetic_energy_and_motion": "O 90%; bends MoO₅ groups"}, {"frequency_cm-1": 482, "symmetry": "A", "allowed_in": "Raman and infrared", "gruneisen_parameter": 0.32, "slope_cm-1_per_GPa": 2.0, "kinetic_energy_and_motion": "O 100%; bends MoO₅ groups"}, {"frequency_cm-1": 579, "symmetry": "B", "allowed_in": "Raman and infrared", "gruneisen_parameter": 0.72, "slope_cm-1_per_GPa": 5.3, "kinetic_energy_and_motion": "O 85%; stretches Mo–O antisymmetrically"}, {"frequency_cm-1": 592, "symmetry": "A", "allowed_in": "Raman and infrared", "gruneisen_parameter": 0.75, "slope_cm-1_per_GPa": 5.7, "kinetic_energy_and_motion": "O 99%; stretches Mo–O antisymmetrically"}, {"frequency_cm-1": 623, "symmetry": "B", "allowed_in": "Raman and infrared", "gruneisen_parameter": 0.74, "slope_cm-1_per_GPa": 6.0, "kinetic_energy_and_motion": "O 87%; stretches Mo–O antisymmetrically"}, {"frequency_cm-1": 754, "symmetry": "A", "allowed_in": "Raman and infrared", "gruneisen_parameter": 0.13, "slope_cm-1_per_GPa": 1.3, "kinetic_energy_and_motion": "O 89%; stretches Mo–O antisymmetrically"}, {"frequency_cm-1": 818, "symmetry": "A", "allowed_in": "Raman and infrared", "gruneisen_parameter": 0.08, "slope_cm-1_per_GPa": 0.8, "kinetic_energy_and_motion": "O 98%; stretches Mo–O symmetrically"}], "bulk_modulus_GPa": 78, "percent_change_of_axes_for_1_percent_of_volume": {"a": 0.35, "b": 0.49, "c": 0.18}}, "ground_state": {"method": "r²SCAN", "program": "dft", "energy_above_hull_meV_per_atom": 71, "magnetic_order": "none"}, "notes_on_the_results": {"notes": ["A separate calculation of its harmonic spectrum, by frozen waves, found no imaginary mode at its own wavevectors."]}, "run_times": {"this_property": ["r²SCAN relaxation in a fixed cell, 9 runs (8 atoms, 360 k-points): from 8 s (1 step) to 22 s (5 steps) on 16 vCPUs (AMD EPYC), summing to 2.4 min.", "r²SCAN DFPT Γ-point phonons with their ground state, 3 runs (8 atoms, 72 k-points): 8 to 13 s each on 16 vCPUs, summing to 30 s.", "Together these used 46 vCPU-minutes."]}}